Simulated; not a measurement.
{"formula": "Sr2CaBi2", "space_group": "Ibam", "property": "effective masses", "method": {"name": "r²SCAN+rVV10 without spin–orbit coupling or phonons, as the bare bands' conductivity masses, averaged over each edge's carriers at 300 K", "program": "The DFT code and BoltzTraP2 26.3.1", "known_error": "In our tests on two lead chalcogenides, of whose gaps spin–orbit coupling takes much, masses without it were about four times the measured ones or more."}, "notes": ["A carrier's mass is the harmonic mean over directions.", "The distance to the next band is the least at one k-point, among the states within 0.1 eV of the edge.", "Coordinates of k are in the reciprocal axes of the conventional cell.", "The remaining notes are on the crystal's structure and ground state.", "Without spin–orbit coupling, the gap in r²SCAN+rVV10 of a compound of Pb, Bi or Po can be far wider than the real one, as it is in PbTe and Bi₂Te₃.", "With spin–orbit coupling a gap in r²SCAN+rVV10 is usually too narrow, so it needn't be nearer the real one than the gap without."], "caution": "Some of these results are doubtful; see the notes after them.", "structure": {"cell": {"a": 8.471, "b": 13.205, "c": 7.052}, "sites": [["Sr", "8j", 0.1462, 0.356, 0], ["Ca", "4a", 0, 0, 0.25], ["Bi", "8j", 0.2477, 0.6131, 0]], "relaxed_in": "r²SCAN+rVV10", "starting_structure": "a calculated one from the Alexandria database"}, "values": {"electron_mass_mₑ": 0.15, "electron_masses_by_direction_mₑ": {"along c": 0.12, "along a": 0.13, "along b": 0.28}, "electron_density_of_states_mass_mₑ": 0.16, "effective_density_of_conduction_states_at_300_K_per_cm3": 1.5e+18, "conduction_bottom_at": "Γ", "distance_to_the_next_conduction_band_eV": 0.48, "hole_mass_mₑ": 0.62, "hole_masses_by_direction_mₑ": {"along b": 0.4, "along c": 0.47, "along a": 6.3}, "hole_density_of_states_mass_mₑ": 1.7, "effective_density_of_valence_states_at_300_K_per_cm3": 5.7e+19, "valence_top_at": "near k = (0.67, 0, 0)", "distance_to_the_next_valence_band_eV": 0.01}, "ground_state": {"method": "r²SCAN+rVV10", "program": "dft", "energy_above_hull_meV_per_atom": 57, "magnetic_order": "none"}, "notes_on_the_results": {"notes": ["Spin–orbit coupling, which is left out, takes much of HSE06's gap, so the real masses may be far from these, and even several times lighter."]}, "run_times": {"this_property": ["r²SCAN+rVV10 single point with band energies, 6 runs (10 atoms, 32 k-points): from 10 s (bands at 33 k-points) to 25 s (bands at 320 k-points) on 16 vCPUs (AMD EPYC), summing to 91 s.", "r²SCAN+rVV10 single point with band energies (10 atoms, 32 k-points, bands at 1 k-point): 8 s on 4 vCPUs (AMD EPYC).", "BoltzTraP2, band interpolation and Boltzmann transport (10 atoms, 5 bands, 693 irreducible k-points): 14 s on 4 vCPUs (AMD EPYC).", "Together these used 26 vCPU-minutes."]}}